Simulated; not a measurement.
{"formula": "C11H17NO3", "space_group": "P1", "property": "spin–orbit splittings at the band edges", "method": {"name": "r²SCAN with spin–orbit coupling", "program": "dft", "known_error": "In our tests on 11 semiconductors with no atom heavier than tellurium, r²SCAN's split-off energies were typically 5% under the measured ones (in Carrier and Wei, arXiv:cond-mat/0403409), while its gaps are usually too narrow, and its spin splittings have had only one test against measurement (Sakano et al., arXiv:1205.3005)."}, "notes": ["The bands, and so the gap, were made self-consistent with spin–orbit coupling, with no atom moved.", "Coordinates of k are in the reciprocal axes of the conventional cell.", "The remaining notes are on the crystal's structure and ground state.", "In a crystal of molecules, the gap in r²SCAN+rVV10 was typically 35 to 45% narrower than by G₀W₀ in our tests."], "structure": {"cell": {"a": 5.782, "b": 6.358, "c": 8.253, "alpha": 107.85, "beta": 100.48, "gamma": 106.05}, "sites": [["C", "1a", 0, 0, 0], ["C", "1a", 0.0072, 0.4104, 0.1576], ["C", "1a", 0.0349, 0.2461, 0.99], ["C", "1a", 0.2043, 0.0035, 0.1405], ["C", "1a", 0.285, 0.3544, 0.9595], ["C", "1a", 0.3794, 0.0375, 0.4066], ["C", "1a", 0.5333, 0.002, 0.3042], ["C", "1a", 0.5358, 0.6843, 0.7013], ["C", "1a", 0.7949, 0.8052, 0.6877], ["C", "1a", 0.819, 0.2002, 0.8308], ["C", "1a", 0.8437, 0.6583, 0.5245], ["H", "1a", -0.002, 0.5721, 0.1405], ["H", "1a", 0.0236, 0.7549, 0.5132], ["H", "1a", 0.1678, 0.4613, 0.2727], ["H", "1a", 0.2985, 0.5249, 0.9506], ["H", "1a", 0.299, 0.2395, 0.8358], ["H", "1a", 0.3883, 0.0633, 0.5428], ["H", "1a", 0.4441, 0.3825, 0.0681], ["H", "1a", 0.3934, 0.6522, 0.581], ["H", "1a", 0.4897, 0.7857, 0.8154], ["H", "1a", 0.525, 0.5143, 0.7098], ["H", "1a", 0.6396, 0.1461, 0.8606], ["H", "1a", 0.7176, 0.9923, 0.3413], ["H", "1a", 0.6952, 0.6202, 0.4056], ["H", "1a", 0.8233, 0.9422, 0.0331], ["H", "1a", 0.8421, 0.3617, 0.8038], ["H", "1a", 0.8361, 0.3272, 0.1867], ["H", "1a", 0.8477, 0.4919, 0.5338], ["O", "1a", 0.1663, 0.0387, 0.3031], ["O", "1a", 0.8188, 0.0268, 0.673], ["O", "1a", 0.992, 0.8351, 0.8354], ["N", "1a", 0.4192, 0.9818, 0.1343]], "relaxed_in": "r²SCAN+rVV10", "starting_structure": "a measured one from the Crystallography Open Database"}, "values": {"r²SCAN_gap_without_the_coupling_eV": 4.72, "r²SCAN_gap_with_the_coupling_eV": 4.72, "valence_top_at": "zone-boundary point k = (0, 0.5, −0.5)", "conduction_bottom_at": "zone-boundary point k = (0.5, −0.5, 0)", "valence_spin_splitting_meV": 0, "valence_spin_splitting_coefficient_α_eV_Å": "under 0.05", "conduction_spin_splitting_meV": 0, "conduction_spin_splitting_coefficient_α_eV_Å": "under 0.05"}, "ground_state": {"method": "r²SCAN+rVV10", "program": "dft", "energy_above_hull_meV_per_atom": 182, "magnetic_order": "none"}, "notes_on_the_results": {"notes": ["Without the coupling, neither edge is a threefold level that lies clear of the other bands, so no split-off energy is given.", "Spins at the valence edge: the band's two branches lie within 1 meV of each other. Near the zone-boundary point k = (0, 0.5, −0.5) they have no splitting that is linear in k, or one with a coefficient under 0.05 eV Å. The fit gives about 0.005, which is too small to be resolved here.", "Spins at the conduction edge: the band's two branches lie within 1 meV of each other. Near the zone-boundary point k = (0.5, −0.5, 0) they have no splitting that is linear in k, or one with a coefficient under 0.05 eV Å.", "The remaining notes are on the crystal's structure and ground state.", "Its volume ends 6% smaller than in the measured structure from which it began. The calculation leaves out thermal and zero-point expansion."]}, "run_times": {"this_property": ["r²SCAN single point, 2 runs (32 atoms): 8 s (48 k-points) and 14 s (160 k-points) on 16 vCPUs (AMD EPYC).", "r²SCAN single point with band energies, 3 runs (32 atoms, 48 k-points): from 7 s (bands at 15 k-points) to 13 s (bands at 155 k-points) on 16 vCPUs (AMD EPYC), summing to 29 s.", "r²SCAN+SOC single point with band energies (32 atoms, 48 k-points, with a search for the band edges over many further k-points): 45 s on 16 vCPUs (AMD EPYC).", "Together these used 26 vCPU-minutes."]}}